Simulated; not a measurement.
{"formula": "RaZn2P2", "space_group": "I4/mmm", "property": "spin–orbit splittings at the band edges", "method": {"name": "r²SCAN with spin–orbit coupling", "program": "dft", "known_error": "In our tests on 11 semiconductors with no atom heavier than tellurium, r²SCAN's split-off energies were typically 5% under the measured ones (in Carrier and Wei, arXiv:cond-mat/0403409), while its gaps are usually too narrow, and its spin splittings have had only one test against measurement (Sakano et al., arXiv:1205.3005)."}, "notes": ["The bands, and so the gap, were made self-consistent with spin–orbit coupling, with no atom moved.", "The crystal has an inversion, which with time reversal keeps every level twofold, so no band's spins are split.", "Coordinates of k are in the reciprocal axes of the conventional cell.", "The remaining notes are on the crystal's structure and ground state.", "Nearly all the compounds of Ra from which the hull is built are copies of like elements' compounds, so a missing competing phase is likelier than usual."], "caution": "The crystal's structure or ground state is in some doubt; see the notes after the results.", "structure": {"cell": {"a": 4.047, "c": 13.51}, "sites": [["Ra", "2a", 0, 0, 0], ["Zn", "4d", 0, 0.5, 0.25], ["P", "4e", 0, 0, 0.3553]], "relaxed_in": "r²SCAN", "starting_structure": "a guess, made by putting other elements into another crystal's structure, with its cell estimated from like compounds, by learned potentials and a fit to DFT's volumes"}, "values": {"r²SCAN_gap_without_the_coupling_eV": 0.27, "r²SCAN_gap_with_the_coupling_eV": 0.25, "valence_top_at": "Γ", "conduction_bottom_at": "zone-boundary point k = (0, 0, 1)", "valence_split_off_energy_eV": 0.21, "valence_spin_splitting_meV": 0, "valence_spin_splitting_coefficient_α_eV_Å": 0, "conduction_spin_splitting_meV": 0, "conduction_spin_splitting_coefficient_α_eV_Å": 0}, "ground_state": {"method": "r²SCAN", "program": "dft", "energy_above_hull_meV_per_atom": 0, "magnetic_order": "none"}, "notes_on_the_results": {"notes": ["Without the coupling, the valence edge at Γ has three levels within 138 meV. With it, the second pair of levels there lies 104 meV lower than the first, and the third 288 meV lower. That fits one threefold level which the crystal field has split, with a split-off energy of 213 meV, though the levels' orbitals weren't examined.", "Without the coupling, the conduction edge isn't a threefold level that lies clear of the other bands, so it gets no split-off energy.", "The remaining notes are on the crystal's structure and ground state.", "In r²SCAN, a gap as narrow as this crystal's is often half the real one, or less."]}, "run_times": {"this_property": ["r²SCAN+SOC single point with band energies (5 atoms, 147 k-points, with a search for the band edges over many further k-points): 15 s on 16 vCPUs (AMD EPYC)."]}}